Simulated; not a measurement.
{"property": "adsorption energy", "adsorbate": "RuCp2", "adsorbate_name": "bis(cyclopentadienyl)ruthenium", "adsorbate_formula": "C10H10Ru", "surface": "bare Cu(110)", "series": ["Adsorption of RuCp2 on bare Cu, changing the face"], "definition": "The energy of the slab with one adsorbate, less those of the relaxed clean slab and the free adsorbate, so that a negative one means binding. It has no zero-point, thermal or spin–orbit term.", "method": "Plane-wave PAW DFT, with a dipole correction and Gaussian smearing of 0.2 eV, extrapolated to none. r²SCAN+rVV10 relaxed the slabs at a cutoff of 570 eV with a shifted 2×2 mesh, and their energies are single points with a shifted 4×4 mesh. rev-vdW-DF2 and vdW-DF2 each relaxed the lowest structure and its references again, with no search of its own (so a looser form may be lower in it) and with the slab scaled to its own lattice, at 510 eV (570 for vdW-DF2). The free adsorbate is in a box, at Γ with 0.01 eV of smearing, relaxed from a conformer that the learned potential OrbMol chose. The DFT code's cutoffs are the middle of a smooth edge, and its single points have its search for lower electronic states. The slab's runs have no spin, and that with the adsorbate was tested for a magnetic state.", "slab": "The slab was cut from the bulk crystal, with 6 atomic layers. The lowest 2 are held at the bulk's places. Its cell has 72 Cu, and one adsorbate on one side, which is 0.93 per nm².", "search": "The learned potential PET-MAD with D3 and another learned potential proposed poses from 240 starts and 48 further moves. DFT took a few steps in 14 trials, and went on to relax 5. The search was for the whole molecule, and didn't look for its reactions, whose products may lie much lower. A further search with PET-MAD, from 80 more starts, let the molecule's ligands slip on its metal, and DFT's trials include its best whole poses. Starts were put in contact, so a barrier may lie between the gas and a structure here.", "known_errors": "Against 16 measured energies of NH₃ and small organic molecules on Cu, Ag, Au and Pt, r²SCAN+rVV10 failed our check. It missed them by 0.22 eV on average (31% of their mean), always binding too strongly, and changes between like cases by 0.22 eV (42%). The other methods' errors in the energies were 11% in rev-vdW-DF2, 34% in vdW-DF2 and 55% in RPBE (4 cases). None of those adsorbates had Ru. Against the RPA on its own structures, on Cu, Ru, Mo and TiN, r²SCAN+rVV10 bound molecules more strongly by 0.42 eV on average (44%, in 38 cases), and atoms and radicals by 0.45 eV (12%, in 17). rev-vdW-DF2 did so by 21% and 13%. In 70 random cases, two searches that were at least as thorough as this one differed by over 0.05 eV in five (by up to 1.2 eV, or about 50%), and in a sixth only one of them found a minimum with the molecule whole. So a lower structure is missed in a few per cent or more. In 25 cases, 1.3 to 2 times the area moved the energy by 0.02 eV on average (1%), and 0.19 at most. On ten metallic faces two more held layers moved CO's and O's energies by 0.06 eV on average (2%), and by 0.13 at most.", "notes": ["A ligand has slipped or loosened, so that 6 of the molecule's 10 Ru–C bonds are still near a normal length."], "doubts": ["Some of these results are doubtful; see the notes after them."], "adsorption_energy_eV": {"r²SCAN+rVV10": -1.13, "rev-vdW-DF2": -0.55, "vdW-DF2": null}, "why_null": {"vdW-DF2": "It didn't keep this form in that functional. It is split into C5H5Ru (bonded to the surface's Cu) and C5H5 (bonded to the surface's Cu). Within the adsorbate 5 Ru–C bonds opened."}, "agreement": "The 2 functionals agree on the sign. They span 0.58 eV, or 51% of r²SCAN+rVV10's value.", "in_r²SCAN+rVV10": {"geometry": {"about": "A bond here is a distance within 0.4 Å of the sum of two covalent radii, or 0.3 Å with H.", "binding": "Its Ru is bonded to 5 Cu of the surface; 2 of its C are each bonded to 2 Cu of the surface; 2 of its C are each bonded to 1 Cu of the surface. Within the adsorbate 4 Ru–C bonds opened.", "bonds_to_the_surface": {"adsorbate Ru (which had bonds to 10 C) to surface Cu": {"ang": [2.55, 2.55, 2.65, 2.65, 2.68], "bond_index_ICOBI": [0.25, 0.25, 0.24, 0.24, 0.24]}, "adsorbate C (which had bonds to 2 C, 1 H and 1 Ru) to surface Cu": {"ang": [2.17, 2.17, 2.18, 2.18, 2.44, 2.44], "bond_index_ICOBI": [0.19, 0.19, 0.17, 0.17, 0.09, 0.09]}}, "height_of_its_lowest_Ru_over_the_outermost_Cu_ang": 1.49, "its_most_changed_bonds_free_and_adsorbed_ang": {"Ru–C": [[2.177, 4.49], [2.177, 4.488], [2.178, 3.318], [2.177, 3.314]], "C–C": [[1.429, 1.5], [1.429, 1.499], [1.429, 1.448], [1.429, 1.411]], "C–H": [[1.079, 1.099], [1.079, 1.086], [1.079, 1.086], [1.079, 1.084]]}, "largest_move_in_the_slab_but_for_H_ang": {"Cu": 0.16}, "shortest_distance_to_its_periodic_images_ang": 2.29}, "parts_of_the_energy_eV": {"straining_the_slab": 0.25, "straining_the_adsorbate": 5.38, "between_its_periodic_images_without_the_slab": -0.06, "joining_the_two_in_those_shapes": -6.7}, "rVV10's_term_within_the_whole_eV": -1.01, "bader_charges_e": {"net_on_the_adsorbate's_atoms": -0.5, "at_its_closest_bonds_before_and_after": {"adsorbate Ru (which had bonds to 10 C)": [0.67, 0.29], "adsorbate C (which had bonds to 2 C, 1 H and 1 Ru)": [-0.11, -0.17], "surface Cu": [-0.01, 0.03]}}, "dipole_of_the_free_adsorbate_debye": 0.0, "work_function_clean_and_covered_eV": [4.53, 3.46], "d_band_centre_of_the_clean_site_from_the_fermi_level_eV": {"Cu": -2.44}, "other_relaxed_structures": [{"binding": "2 of its C are each bonded to 1 Cu of the surface.", "closest_bonds": ["adsorbate C (which had bonds to 2 C, 1 H and 1 Ru) to surface Cu, 2.32 Å", "adsorbate C (which had bonds to 2 C, 1 H and 1 Ru) to surface Cu, 2.33 Å"], "energy_from_the_same_zero_eV": -0.99}, {"binding": "No atom of it is within bonding distance of the surface, and it has no ordinary hydrogen bond.", "energy_from_the_same_zero_eV": -0.87}], "structure": {"about": "In Å, from the slab's nearest atom, with z along the outward normal.", "cell_ang": [[10.07, 0.0, 0.0], [0.0, 10.681, 0.0], [0.0, 0.0, 27.0]], "adsorbate": ["Ru -4.03 1.68 1.45", "C 0.37 2.40 1.92", "C 0.37 0.96 1.92", "C -0.96 0.50 1.87", "C -1.88 1.68 1.99", "C -0.97 2.86 1.88", "H 1.22 3.00 2.23", "H 1.22 0.36 2.23", "H -1.26 -0.48 2.24", "H -2.16 1.68 3.05", "H -1.26 3.84 2.24", "C -6.19 1.69 2.24", "C -5.50 2.84 2.70", "C -4.39 2.40 3.49", "C -4.40 0.96 3.49", "C -5.50 0.53 2.70", "H -7.08 1.69 1.63", "H -5.79 3.87 2.55", "H -3.70 3.04 4.01", "H -3.70 0.32 4.01", "H -5.80 -0.50 2.55"], "nearest_atoms_of_the_slab": ["Cu 0.00 0.00 0.00", "Cu 0.00 3.36 0.00", "Cu -2.52 0.01 0.06", "Cu -2.52 3.35 0.06", "Cu -5.03 -0.15 -0.03", "Cu -5.03 3.51 -0.03", "Cu -7.55 3.50 -0.14", "Cu -7.55 -0.14 -0.14", "Cu -3.79 1.68 -1.22", "Cu -6.27 1.68 -1.21", "Cu -8.77 1.68 -1.29", "Cu -1.27 1.68 -1.35", "Cu -1.26 -1.83 -1.15", "Cu -1.26 5.20 -1.15"]}}, "as_the_other_functionals_relaxed_it": {"rev-vdW-DF2": {"lattice_longer_by_percent": 1.3, "binding": "Its Ru is bonded to 5 Cu of the surface; 4 of its C are each bonded to 1 Cu of the surface. Within the adsorbate 4 Ru–C bonds opened.", "bond_from_its_Ru_to_Cu_ang": 2.6}}, "orbital_levels_from_the_vacuum_eV": {"about": "An empty level within 1.2 eV of the vacuum is left out.", "r²SCAN+rVV10": {"free_adsorbate": {"highest_filled": -4.82}}}, "notes_on_the_results": {"doubts": ["It counts as whole, but has 4 Ru–C bonds stretched by over 18%, and so has gone part of the way to a reaction."]}, "runs_below": "They are those on the slab with its adsorbate, and any that ran out of memory. The references' had like inputs, and are left out with their warnings. The first steps were stopped after six on purpose, which the DFT code can call a failure.", "run_times": ["relaxations with a learned potential, and not DFT (93 atoms): 36 s on one shared H100.", "search for poses with the learned potential PET-MAD-S 1.6.0 and D3, 2 runs (93 atoms): 1,526 to 1,572 s each on 16 vCPUs (AMD EPYC).", "r²SCAN+rVV10 first steps from several poses in the DFT code, 4 runs (93 atoms): 1,146 to 2,015 s each on 8 vCPUs (AMD EPYC, Intel Xeon).", "r²SCAN+rVV10 relaxation, 6 runs (93 atoms): 107 to 959 s each on 8 vCPUs (AMD EPYC, Intel Xeon).", "r²SCAN+rVV10 single point (93 atoms): 1,054 s on 32 vCPUs (Intel Xeon).", "r²SCAN+rVV10 single point, 2 runs (93 atoms): 260 to 622 s each on 16 vCPUs (AMD EPYC, Intel Xeon).", "rev-vdW-DF2 relaxation (93 atoms): 1,802 s on 8 vCPUs (Intel Xeon).", "rev-vdW-DF2 single point (93 atoms): 130 s on 16 vCPUs (Intel Xeon).", "vdW-DF2 relaxation (93 atoms): 3,411 s on 8 vCPUs (Intel Xeon).", "vdW-DF2 single point (93 atoms): 263 s on 16 vCPUs (Intel Xeon)."]}